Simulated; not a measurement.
{"formula": "Cs3PaNp2S6", "space_group": "C2/m", "property": "Bader charges", "method": {"name": "r²SCAN+rVV10, with Bader's analysis of the density", "program": "our DFT code", "known_error": "In our tests on over 100 crystals, our DFT code's and VASP's mean charges of an element differed by 0.01 e in the median, and by about 0.3 e at most, in perchlorates, where our DFT code's match a calculation with all the electrons."}, "notes": ["A Bader charge is not an oxidation state: in a salt it's usually smaller, and in an alloy it also counts how the atoms share the space.", "Our own script averages the atoms' charges, and gives any maximum of the density on a bond between two like atoms of a non-metal or metalloid to those atoms.", "Electrons between the atoms, as in an electride, count as an atom's unless the density has a maximum there.", "The values leave out spin–orbit coupling.", "The remaining notes are on the crystal's structure and ground state.", "Few compounds of Pa have been made, so a missing competing phase is likelier than usual.", "A partly filled 5f shell has several states in r²SCAN, and a calculation can end in one that is up to 0.1 eV per atom above the lowest, with another gap and another ranking of the magnetic orders.", "The ground state's moments on protactinium and neptunium are the spins alone, without the orbital moments that spin–orbit coupling brings. The real moments on protactinium and neptunium, and their order, may be quite different, or they may vanish.", "r²SCAN puts the filled 5f levels of protactinium and neptunium too high and the empty ones too low, which can close a gap.", "r²SCAN+rVV10 can give a metal moments that are too large, or that the real one lacks, and can choose the wrong order."], "values": {"mean_charges_e": {"Cs": 0.75, "Pa": 2.14, "Np": 1.81, "S": -1.34}, "mean_basin_volumes_Å3": {"Cs": 35.8, "Pa": 21.2, "Np": 21.9, "S": 30.9}}, "structure": {"cell": {"a": 7.154, "b": 12.408, "c": 8.404, "beta": 106.4}, "sites": [["Cs", "2a", 0, 0, 0], ["Cs", "4g", 0, 0.3313, 0], ["Pa", "2d", 0, 0.5, 0.5], ["Np", "4h", 0, 0.1668, 0.5], ["S", "4i", 0.2378, 0, 0.6879], ["S", "8j", 0.2259, 0.3367, 0.6868]], "relaxed_in": "r²SCAN+rVV10", "starting_structure": "a calculated one from the Alexandria database"}, "ground_state": {"method": "r²SCAN+rVV10", "program": "our DFT code", "energy_above_hull_meV_per_atom": 9, "magnetic_order": "antiferromagnetic"}, "run_times": {"this_property": ["Our DFT code, r²SCAN+rVV10 single point with Bader charges (24 atoms, 144 k-points, spin-polarised): 8.0 min on 16 vCPUs (Intel Xeon)."]}}